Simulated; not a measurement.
{"formula": "NaBaP3O9·3H2O", "space_group": "P-1", "property": "orbital make-up of the electronic states", "method": {"name": "r²SCAN, with Löwdin's projections of the states", "program": "our DFT code", "known_error": "In our tests on 61 crystals, our DFT code and VASP agreed within 0.05 eV on a centre and 1 point on a share nine times in ten, but another choice of orbitals often changes a share by 10 to 60% of itself, and typically moves a centre by 0.1 eV, or by 0.3 for an early metal's d and 0.7 for a metal's p."}, "notes": ["Our DFT code projects the states on free atoms' orbitals, made orthogonal by Löwdin's method, and our own script averages over energy, so counts and shares are approximate.", "A shell's centre is the mean energy of the middle 80% of its filled states, over all its element's atoms, and its marks are the means around their 10% and 90% points. Its count includes its share of the bonds, so a formally empty shell has one too.", "What a shell has below the lowest energy that is counted, as in the 2s bands of N, O and F, is left out, so its count can be short.", "Energies are from the valence-band top, and states are counted down to −12 eV, or −17 for Ba 5p. A shell may have gaps between its marks, so its centre is a mean and needn't be a level. Weight in a distant band can pull a mark far out, and the centre too.", "The shares of the highest filled and the lowest empty state are means over any states that are degenerate with them. Those within 0.3 eV can differ, since a flatter band nearby can outweigh that state.", "The empty d shell of Ba is projected on for the shares, and not for the counts.", "The d shell of Ba is wide enough to take in part of the neighbours' states, so its weight in the filled states can be too high.", "These states are calculated without spin–orbit coupling, which would split Ba 5p.", "The remaining notes are on the crystal's structure and ground state.", "The gap in r²SCAN is typically 20 to 30% too narrow, by our tests."], "caution": "Some of these results are doubtful; see the notes after them.", "structure": {"cell": {"a": 7.011, "b": 8.984, "c": 9.997, "alpha": 63.15, "beta": 83.9, "gamma": 75.66}, "sites": [["Na", "2i", 0.2077, 0.3706, 0.1281], ["Ba", "2i", 0.0452, 0.2412, 0.8018], ["H", "2i", 0.2107, 0.3336, 0.4665], ["H", "2i", 0.2921, 0.9723, 0.3459], ["H", "2i", 0.2738, 1.0149, 0.1358], ["H", "2i", 0.3258, 0.9124, 0.0387], ["H", "2i", 0.3962, 0.3586, 0.5156], ["H", "2i", 0.4841, 0.036, 0.2701], ["P", "2i", 0.1489, 0.6969, 0.5845], ["P", "2i", 0.2135, 0.7753, 0.8237], ["P", "2i", 0.456, 0.4738, 0.8023], ["O", "2i", 0.0043, 0.4029, 0.3364], ["O", "2i", 0.0675, 0.6907, 0.9335], ["O", "2i", 0.1455, 0.7923, 0.419], ["O", "2i", 0.1527, 0.8259, 0.6546], ["O", "2i", 0.2189, 0.9817, 0.0691], ["O", "2i", 0.2654, 0.927, 0.8206], ["O", "2i", 0.2908, 0.2991, 0.5542], ["O", "2i", 0.3276, 0.577, 0.2077], ["O", "2i", 0.3407, 0.0671, 0.2664], ["O", "2i", 0.3384, 0.3476, 0.9003], ["O", "2i", 0.3666, 0.5712, 0.633], ["O", "2i", 0.4176, 0.6336, 0.8445]], "relaxed_in": "r²SCAN", "starting_structure": "a measured one from the Crystallography Open Database"}, "values": {"filled_shells": {"Ba 5p": {"electrons_per_atom": 6.0, "centre_eV": -9.2, "lower_mark_eV": -9.6, "upper_mark_eV": -7.8}, "H 1s": {"electrons_per_atom": 0.4, "centre_eV": -6.1, "lower_mark_eV": -6.8, "upper_mark_eV": -3.1}, "P 3p": {"electrons_per_atom": 1.2, "centre_eV": -5.09, "lower_mark_eV": -9.4, "upper_mark_eV": -1.5}, "O 2p": {"electrons_per_atom": 5.0, "centre_eV": -2.52, "lower_mark_eV": -6.9, "upper_mark_eV": -0.3}}, "shares_within_0.3_eV_of_the_valence_band_top_percent": {"O 2p": 97, "P 3p": 1, "the rest": 2}, "shares_within_0.3_eV_of_the_conduction_band_bottom_percent": {"H 1s": 17, "O 2p": 4, "P 3p": 1, "Ba 5d": 1, "the rest": 77}, "shares_of_the_highest_filled_state_percent": {"O 2p": 97, "P 3p": 1, "the rest": 2}, "shares_of_the_lowest_empty_state_percent": {"H 1s": 17, "O 2p": 3, "the rest": 80}}, "ground_state": {"method": "r²SCAN", "program": "our DFT code", "energy_above_hull_meV_per_atom": 35, "magnetic_order": "none"}, "notes_on_the_results": {"notes": ["The highest energy at which Ba 5p holds most of the states is −8.94 eV, and the next band begins 1.25 eV above that.", "The rest of the states lies in shells that aren't named, such as most elements' outer s, or in no orbital, as between the atoms. At the conduction-band bottom it is so large that the named shells are a poor description. Most metals' empty p shells aren't projected on, so their neighbours' counts and shares take in part of that weight."]}, "run_times": {"this_property": ["Our DFT code, r²SCAN single point with density of states, 2 runs (46 atoms, 48 k-points, 392-point k-mesh for the density of states): 2.3 to 2.5 min each on 16 vCPUs (AMD EPYC).", "Of these, the runs added for the analysis of the shells (methods run: r²SCAN) used 37 vCPU-minutes.", "Of these, the runs added for the analysis of the band edges (methods run: r²SCAN) used 39 vCPU-minutes.", "A calculation may also rest on runs that weren't added for it."]}}